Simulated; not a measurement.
{"title": "SF₆ breaking its S–F bond, on bare CoSi₂(111), ending in a Si–Co–Si trilayer", "sort": "an etchant's dissociation", "process": "chemical etching, by neutral molecules or atoms in a vacuum, with no ions, light or solvent", "equation": "the surface + SF₆(g) → 3 F (each on 1 Si) + SF₃ (near the surface, with no covalent bond to it), where the SF₃ is held as a cation, with a Bader charge of +0.7", "notation": "A star marks an atom that is bound to the rest of the solid, a dot a dangling bond, and (g) one molecule or atom in the gas.", "surface": "bare CoSi₂(111), ending in a Si–Co–Si trilayer.", "molecules": ["SF₆, sulfur hexafluoride"], "series": [{"series": "A molecule breaks one of its bonds on a bare surface (the surface: bare CoSi₂(111), ending in a Si–Co–Si trilayer)", "what_changes": "the etchant", "here": "SF₆"}, {"series": "A molecule breaks one of its bonds on a bare surface (the etchant: SF₆)", "what_changes": "the surface and its site", "here": "bare CoSi₂(111), ending in a Si–Co–Si trilayer"}], "method": {"slab": "The slab was cut from the bulk crystal, with 3 Si–Co–Si trilayers. The lowest is held at the bulk's places. For this record DFT relaxed all but the 27 held atoms of the slab's 81 (Co₂₇Si₅₄), in a periodic cell of 11.26 by 11.26 Å at 120° (1.10 nm²) that is 25 Å high.", "dft": "Plane-wave PAW DFT, with a cutoff of 570 eV (around which the plane waves fade out), a 3×3 mesh of k-points shifted from Γ by 0.5 and 0.5 of a step, Gaussian smearing of 0.2 eV and a dipole correction. Each gas is one molecule in a box, at the same cutoff. Structures were converged on r²SCAN+rVV10's own forces, to 0.03 eV/Å unless a doubt says otherwise, by our optimiser, in which a learned potential only chooses the next point. Each energy is then a single point with a search for lower electronic states, magnetic ones included. The values in rev-vdW-DF2 and RPBE are such single points on r²SCAN+rVV10's structures, and not those methods' own minima or saddles. RPBE has no dispersion term, so can put a state that dispersion binds, as it does a large adsorbed molecule, far too high.", "search": "Paths were searched with the potential PET-MAD (PET-MAD-S 1.6, learned from r²SCAN without spin), with D3(BJ) added. From 6 choices of reacting atoms it relaxed 105 poses with the bonds half made, tried to climb from 16 of them to saddles, and drove the bonds from 10 other starts, and found 19 paths, repeats included. The choices were of these sorts: with only F drawn to Si; with only F drawn to Co; with F drawn to Co and S to Si; with F drawn to Si and S to Co; with F drawn to Si and S to Si; with F drawn to Co and S to Co. 6 of the lowest paths were then tried in DFT. The record gives one that runs downhill from the gas if there is one, and otherwise the lowest, preferring those without side reactions. Each saddle has a negative curvature in DFT, and was followed down on both sides. A lower path, or another reaction altogether, may exist. Any barrier between the gas and the path's start wasn't searched for in DFT. Beside those counts, a second search from 37 new starts, with another learned potential, offered DFT no further path. The lowest product was sought from poses of the whole gas, and then by 585 relaxations in another learned potential, with the fragments set down at random sites or as in like cases' products. DFT relaxed 8 of the forms that those searches gave. The times that are listed leave out those searches' runs on the potentials.", "zero_point_terms": "They are harmonic, from the vibrations of 20 atoms at and around the reacting bonds, with all the others held.", "warnings": "The optimiser's points go through the program's interface for dynamics, which can warn of a trajectory's energy whenever the search jumps to an unrelated structure. A real change of electronic state at a given structure shows against its single point, and is then listed as a doubt."}, "known_errors": ["This sort of step hasn't been checked against measurements. Where 17 saddles from the same search were set against experiments, mostly for small molecules on silicon and metals, r²SCAN+rVV10's energy from the gas was off by 0.38 eV on average (70% of their mean size), and too low in 16. In a related check of 14 measured bonds of H, O, Cl and I atoms to metals, r²SCAN+rVV10 overbound by a mean 12% (28% in the four with a halogen), where RPBE erred by 5%.", "In a random 44 steps with a whole barrier, a harder search from another seed moved that by a mean 0.04 eV (3%), and lowered no highest saddle by over 0.05 eV, but in two it found only a barrier 0.3 or 0.5 eV (5 or 48%) higher. Of eight with a partial or stray path, it lowered one by 1.05 eV (75% of those barriers' mean). Of 11 with no barrier, it gave a saddle in one. ", "Energies are electronic ones, extrapolated to no smearing, with no zero-point, thermal or entropy terms and no spin–orbit coupling. They hold for this slab and coverage, and the slab's size wasn't varied for this case."], "doubts": ["Some of these results are doubtful; see the notes after them."], "reacting_bonds": {"mechanism_searched": "One S–F bond parts. The halves were drawn towards open atoms of the surface, but are free to end anywhere, or to part further.", "site_and_mechanism": "with F drawn to Si and S to Si", "bonds_to_break": ["F83–S82"], "pairs_that_the_search_drew_together": ["Si73–F83", "Si74–S82"]}, "outcome": "One saddle was found on the path. The lowest product found with no other bond of the gas parted is F (on 1 Si) + SF₅ (on 1 Si).", "values": [{"quantity": "barrier", "definition": "The energy of the saddle less that of the path's start.", "eV": {"r²SCAN+rVV10": 0.62, "rev-vdW-DF2": 0.41, "RPBE": 0.6}, "agreement": "The slab's 2 methods with dispersion span 0.21 eV, or 34% of r²SCAN+rVV10's value.", "zero_point_term_to_add_eV": {"r²SCAN+rVV10": -0.09}}, {"quantity": "saddle's energy from the gas", "definition": "The energy of the saddle less that of the reactants apart. It's negative where the saddle lies below the gas's level.", "eV": {"r²SCAN+rVV10": 0.42, "rev-vdW-DF2": 0.24, "RPBE": 0.68}, "agreement": "The slab's 2 methods with dispersion agree on the sign, and span 0.18 eV, or 43% of r²SCAN+rVV10's value. RPBE, without dispersion, has the same sign as r²SCAN+rVV10.", "zero_point_term_to_add_eV": {"r²SCAN+rVV10": -0.08}}, {"quantity": "reverse barrier", "definition": "The energy of the saddle less that of the path's end.", "eV": {"r²SCAN+rVV10": 4.88, "rev-vdW-DF2": 4.51, "RPBE": 4.06}, "agreement": "The slab's 2 methods with dispersion span 0.37 eV, or 8% of r²SCAN+rVV10's value.", "zero_point_term_to_add_eV": {"r²SCAN+rVV10": -0.01}}, {"quantity": "largest rise", "definition": "Each method's own largest rise from one state to a later one, between the reactants and the products, among the states that it calculated. In r²SCAN+rVV10 it's from the path's start to the saddle.", "eV": {"r²SCAN+rVV10": 0.62, "rev-vdW-DF2": 0.41, "RPBE": 0.68}, "agreement": "The slab's 2 methods with dispersion span 0.21 eV, or 34% of r²SCAN+rVV10's value.", "zero_point_term_to_add_eV": {"r²SCAN+rVV10": -0.09}}, {"quantity": "adsorption energy", "definition": "The energy of the path's start less that of the reactants apart. It's negative where the gas binds, before it reacts. Only places near the reacting sites were searched.", "eV": {"r²SCAN+rVV10": -0.2, "rev-vdW-DF2": -0.17, "RPBE": 0.08}, "agreement": "The slab's 2 methods with dispersion agree on the sign, and span 0.03 eV, or 15% of r²SCAN+rVV10's value. RPBE, without dispersion, has the opposite sign to r²SCAN+rVV10.", "zero_point_term_to_add_eV": {"r²SCAN+rVV10": 0.0}}, {"quantity": "reaction energy", "definition": "The energy of the path's end less that of the reactants apart. It's negative where the step releases energy. The product is the minimum in which this path ends, and may not be the lowest.", "eV": {"r²SCAN+rVV10": -4.45, "rev-vdW-DF2": -4.27, "RPBE": -3.38}, "agreement": "The slab's 2 methods with dispersion agree on the sign, and span 0.18 eV, or 4% of r²SCAN+rVV10's value. RPBE, without dispersion, has the same sign as r²SCAN+rVV10.", "zero_point_term_to_add_eV": {"r²SCAN+rVV10": -0.07}}, {"quantity": "reaction energy to the lowest product found, with no further reaction", "definition": "The energy of the same bond's splitting, to the lowest product of a separate search over sites and conformers, which a learned potential proposed and DFT relaxed. No path to that product was calculated. This case's series take this value. In it S82 is bonded to F88, F86, F87, F84, F85 and Si77; F83 is bonded to Si73. The path's own product is lower, but has reacted further.", "eV": {"r²SCAN+rVV10": -2.28, "rev-vdW-DF2": -2.07, "RPBE": -1.2}, "agreement": "The slab's 2 methods with dispersion agree on the sign, and span 0.21 eV, or 9% of r²SCAN+rVV10's value. RPBE, without dispersion, has the same sign as r²SCAN+rVV10."}], "rate_constants": {"about": "log₁₀ of rates in s⁻¹ over one saddle at one site, by harmonic transition-state theory. Each takes its method's energies, and r²SCAN+rVV10's quantum vibrations of the atoms that the zero-point terms cover, with those under 50 cm⁻¹ raised to that. The spread is that of the methods with dispersion. It isn't the whole error, since tunnelling, other paths, anharmonic motion and the other atoms' entropy are left out. None is given where a barrier is too low for the theory, or from a molecule that the method binds by under 3kT. They haven't been checked against measurements, and aren't rates of growth or etching.", "tables": [{"of": "From the gas over the saddle. It's for a free site and an ideal gas at 1 Torr, and holds while adsorbed molecules mostly desorb again. None is given where they would mostly fill the site.", "rates": [{"celsius": 25, "log10_per_second": {"r²SCAN+rVV10": -3.9, "rev-vdW-DF2": -0.9, "RPBE": -8.4}, "spread_in_decades": 3.0}, {"celsius": 250, "log10_per_second": {"r²SCAN+rVV10": -0.7, "rev-vdW-DF2": 1.0, "RPBE": -3.3}, "spread_in_decades": 1.7}, {"celsius": 600, "log10_per_second": {"r²SCAN+rVV10": 1.2, "rev-vdW-DF2": 2.3, "RPBE": -0.3}, "spread_in_decades": 1.1}]}, {"of": "From the path's start over the saddle. The molecule can desorb instead, so this doesn't rank gases by how readily they react.", "rates": [{"celsius": 25, "log10_per_second": {"r²SCAN+rVV10": 3.6, "rev-vdW-DF2": 7.2, "RPBE": null}, "spread_in_decades": 3.6}, {"celsius": 250, "log10_per_second": {"r²SCAN+rVV10": 7.8, "rev-vdW-DF2": 9.8, "RPBE": null}, "spread_in_decades": 2.0}]}, {"of": "Backwards from the path's end over the saddle.", "rates": [{"celsius": 25, "log10_per_second": {"r²SCAN+rVV10": -69.7, "rev-vdW-DF2": -63.5, "RPBE": -56.0}, "spread_in_decades": 6.2}, {"celsius": 250, "log10_per_second": {"r²SCAN+rVV10": -34.2, "rev-vdW-DF2": -30.7, "RPBE": -26.4}, "spread_in_decades": 3.5}, {"celsius": 600, "log10_per_second": {"r²SCAN+rVV10": -15.4, "rev-vdW-DF2": -13.3, "RPBE": -10.7}, "spread_in_decades": 2.1}]}]}, "states": {"about": "All of these are r²SCAN+rVV10's, unless a key names another method. An atom's number is its place in the cell, and a bonded neighbour is any atom within about 1.3 times the sum of the covalent radii, which at a saddle can be a mere contact. Energies count from the surface before the step, with any arriving gas far away. An imaginary wavenumber is from DFT's curvature along a direction that the optimiser's model gave, so its size is a lower limit. Bader's charges are left out where their basins were doubtful, and on a slab with covalent bonds between like atoms, where their signs can mislead. Löwdin's are on another scale, and are too positive by the electrons that their orbitals miss, as their mean shows. Where a molecule has no bound empty level, its LUMO is a state of its box. The dipole is the whole cell's, and is positive where its positive end is on top.", "in_order": [{"state": "the surface before the step", "is": "a minimum", "bonded_neighbours_Å": {"Si73": "Co65 2.26, Co68 2.26, Co64 2.27, Si56 2.60, Si61 2.60, Si55 2.61", "Si74": "Co66 2.26, Co69 2.26, Co65 2.27, Si57 2.60, Si62 2.60, Si56 2.61"}, "loewdin_charges_e": {"Si73": -0.08, "Si74": -0.08, "mean of all atoms": 0.12}, "work_function_eV": 5.33, "dipole_e_Å": -0.06}, {"state": "the arriving gas", "is": "a molecule of SF₆", "lengths_Å": {"F83–S82": 1.57}, "bonded_neighbours_Å": {"S82": "F84 1.57, F88 1.57, F86 1.57, F87 1.57, F83 1.57, F85 1.57", "F83": "S82 1.57"}, "loewdin_charges_e": {"S82": 2.79, "F83": -0.37, "mean of all atoms": 0.08}, "homo_lumo_gap_eV": {"r²SCAN+rVV10": 8.23}}, {"state": "the path's start", "is": "a minimum", "energy_eV": -0.2, "lengths_Å": {"F83–S82": 1.58, "Si73–F83": 3.41, "Si74–S82": 4.94}, "bonded_neighbours_Å": {"Si73": "Co65 2.26, Co64 2.26, Co68 2.27, Si61 2.60, Si56 2.60, Si55 2.60", "Si74": "Co66 2.26, Co65 2.27, Co69 2.27, Si62 2.60, Si57 2.60, Si56 2.61", "S82": "F86 1.57, F87 1.57, F88 1.57, F84 1.57, F83 1.58, F85 1.58", "F83": "S82 1.58"}, "loewdin_charges_e": {"Si73": -0.08, "Si74": -0.08, "S82": 2.78, "F83": -0.37, "mean of all atoms": 0.11}, "work_function_eV": 5.28, "dipole_e_Å": -0.03}, {"state": "the saddle", "is": "a saddle", "energy_eV": 0.42, "lengths_Å": {"F83–S82": 1.85, "Si73–F83": 1.98, "Si74–S82": 4.76}, "imaginary_wavenumber_per_cm": 455, "bonded_neighbours_Å": {"Si73": "F83 1.98, Co65 2.26, Co68 2.26, Co64 2.26, Si61 2.58, Si55 2.59, Si56 2.59", "Si74": "Co66 2.26, Co69 2.27, Co65 2.27, Si56 2.59, Si57 2.60, Si62 2.60", "S82": "F88 1.56, F86 1.59, F84 1.59, F87 1.59, F85 1.59, F83 1.85", "F83": "S82 1.85, Si73 1.98"}, "loewdin_charges_e": {"Si73": 0.19, "Si74": -0.09, "S82": 2.58, "F83": -0.39, "mean of all atoms": 0.11}, "work_function_eV": 5.02, "dipole_e_Å": 0.12}, {"state": "the path's end", "is": "a minimum", "energy_eV": -4.45, "lengths_Å": {"F83–S82": 2.39, "Si73–F83": 1.67, "Si74–S82": 3.54}, "bonded_neighbours_Å": {"Si73": "F83 1.67, Co64 2.25, Co65 2.31, Co68 2.31, Si56 2.51, Si61 2.55, Si55 2.55", "Si74": "F85 1.67, Co66 2.25, Co69 2.31, Co65 2.31, Si56 2.52, Si62 2.55, Si57 2.55", "S82": "F86 1.54, F88 1.54, F84 1.54", "F83": "Si73 1.67"}, "loewdin_charges_e": {"Si73": 0.47, "Si74": 0.47, "S82": 1.96, "F83": -0.48, "mean of all atoms": 0.11}, "work_function_eV": 4.33, "dipole_e_Å": 0.5, "other_bonds_since_the_reactants": "Si74–F85 and Si77–F87 formed, and S82–F85 and S82–F87 parted"}]}, "structures": {"about": "Positions in Å of the reacting groups and the atoms that hold them, with the vacuum along +z. The minima and saddles are r²SCAN+rVV10's. The slab is periodic in its plane, so two bonded atoms may be printed a cell apart.", "the path's start": "Si55 1.89 7.58 12.14; Si56 0.01 10.83 12.14; Si57 -1.87 14.08 12.14; Si61 -1.87 7.58 12.14; Si62 -3.74 10.83 12.14; Co64 0.01 6.49 12.93; Co65 -1.87 9.75 12.93; Co66 -3.74 13.00 12.93; Co68 1.89 9.75 12.92; Co69 0.01 13.00 12.93; Si73 0.01 8.66 13.57; Si74 -1.87 11.91 13.59; Si77 1.88 11.91 13.58; S82 0.11 10.04 17.71; F83 0.76 8.86 16.89; F84 -1.32 9.55 17.26; F85 0.19 10.97 16.44; F86 0.03 9.11 18.97; F87 1.54 10.52 18.15; F88 -0.55 11.21 18.53", "the saddle": "Si55 1.90 7.57 12.14; Si56 0.01 10.85 12.14; Si57 -1.87 14.08 12.14; Si61 -1.88 7.57 12.14; Si62 -3.76 10.84 12.13; Co64 0.01 6.49 12.89; Co65 -1.87 9.75 12.86; Co66 -3.75 13.00 12.94; Co68 1.88 9.75 12.87; Co69 0.01 13.00 12.94; Si73 0.01 8.66 13.52; Si74 -1.87 11.91 13.57; Si77 1.88 11.91 13.58; S82 -0.15 9.25 17.12; F83 -0.02 8.40 15.48; F84 -1.73 9.12 17.00; F85 -0.21 10.64 16.34; F86 -0.07 7.82 17.80; F87 1.44 9.35 17.13; F88 -0.25 9.96 18.50", "the path's end": "Si55 1.90 7.54 12.15; Si56 0.01 10.83 12.25; Si57 -1.89 14.11 12.15; Si61 -1.88 7.54 12.15; Si62 -3.78 10.83 12.15; Co64 0.01 6.47 12.84; Co65 -1.88 9.73 12.73; Co66 -3.76 13.01 12.83; Co68 1.90 9.73 12.74; Co69 0.01 13.01 12.73; Si73 0.01 8.63 13.47; Si74 -1.89 11.93 13.47; Si77 1.91 11.93 13.47; S82 0.00 10.83 16.25; F83 0.00 8.71 15.14; F84 -1.14 10.17 17.05; F85 -1.83 11.89 15.14; F86 1.15 10.17 17.05; F87 1.84 11.89 15.14; F88 0.00 12.15 17.05"}, "notes_on_the_results": {"doubts": ["By the path's end, S82–F85 and S82–F87 parted too. The search didn't ask for that, and the energies include it."]}, "run_times": ["search for the step's paths with the learned potential PET-MAD and D3(BJ) (88 atoms): 2,187 s on 16 vCPUs (Intel Xeon).", "starts for a second search with the learned potential PET-MAD and D3(BJ) (88 atoms): 552 s on 8 vCPUs (AMD EPYC).", "searches for saddles and their ends with a learned potential, and not DFT (88 atoms): 38 s on one shared H100.", "r²SCAN+rVV10 relaxation, with the learned potential PET-MAD choosing the steps, 12 runs (81 to 88 atoms): 183 to 555 s each on 16 vCPUs (AMD EPYC 9755, Intel Xeon, Intel Xeon 6975P-C, Intel Xeon Platinum 8488C).", "r²SCAN+rVV10 single point, with a search for lower electronic states, 15 runs (81 to 88 atoms): 423 to 1,028 s each on 16 vCPUs (AMD EPYC, AMD EPYC 9755, Intel Xeon, Intel Xeon 6975P-C).", "r²SCAN+rVV10 relaxation of a molecule in the DFT code, with the learned potential PET-MAD choosing the steps (7 atoms): 19 s on 8 vCPUs (AMD EPYC).", "r²SCAN+rVV10 single point of a molecule in the DFT code, with a search for lower electronic states (7 atoms): 17 s on 8 vCPUs (AMD EPYC).", "r²SCAN+rVV10 search for saddles and their ends in the DFT code, with the learned potential PET-MAD choosing the steps (88 atoms): 6,767 s on 16 vCPUs (Intel Xeon 6975P-C).", "rev-vdW-DF2 single point, with a search for lower electronic states, 2 runs (81 to 88 atoms): 517 to 617 s each on 16 vCPUs (AMD EPYC 9755, Intel Xeon).", "RPBE single point, with a search for lower electronic states, 2 runs (81 to 88 atoms): 322 to 445 s each on 16 vCPUs (AMD EPYC 9755, Intel Xeon).", "rev-vdW-DF2 single point of a molecule in the DFT code, with a search for lower electronic states (7 atoms): 13 s on 8 vCPUs (AMD EPYC).", "RPBE single point of a molecule in the DFT code, with a search for lower electronic states (7 atoms): 8 s on 8 vCPUs (AMD EPYC).", "rev-vdW-DF2 single points on 3 structures in the DFT code, with a search for lower electronic states (88 atoms): 1,007 s on 16 vCPUs (Intel Xeon).", "RPBE single points on 3 structures in the DFT code, with a search for lower electronic states (88 atoms): 1,236 s on 16 vCPUs (Intel Xeon).", "r²SCAN+rVV10 force constants by finite differences in the DFT code, 4 runs (81 to 88 atoms): 3,471 to 6,417 s each on 16 vCPUs (AMD EPYC 9755).", "r²SCAN+rVV10 force constants by finite differences in the DFT code (7 atoms): 94 s on 8 vCPUs (AMD EPYC)."]}